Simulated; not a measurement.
{"formula": "Rb3Au3As2", "space_group": "R-3m", "property": "effective masses", "method": {"name": "r²SCAN+rVV10 without spin–orbit coupling or phonons, as the bare bands' conductivity masses, averaged over each edge's carriers at 300 K", "program": "The DFT code and BoltzTraP2 26.3.1", "known_error": "In our tests against HSE06 with spin–orbit coupling, r²SCAN's mean masses were 8% off for the electrons of 12 semiconductors and 13% off for the holes of nine, which were mostly too light."}, "notes": ["A carrier's mass is the harmonic mean over directions.", "The distance to the next band is the least at one k-point, among the states within 0.1 eV of the edge.", "Spin–orbit coupling on its heavy atoms can change the masses markedly.", "Coordinates of k are in the reciprocal axes of the conventional cell.", "The remaining notes are on the crystal's structure and ground state.", "The gap in r²SCAN+rVV10 is typically 20 to 30% too narrow, by our tests.", "With spin–orbit coupling a gap in r²SCAN+rVV10 is usually too narrow, so it needn't be nearer the real one than the gap without."], "structure": {"cell": {"a": 6.266, "c": 20.596}, "sites": [["Rb", "3a", 0, 0, 0], ["Rb", "6c", 0, 0, 0.4149], ["Au", "9d", 0.5, 0, 0.5], ["As", "6c", 0, 0, 0.2506]], "relaxed_in": "r²SCAN+rVV10", "starting_structure": "a calculated one, made by putting other elements into a structure from the Materials Project or the Crystallography Open Database and relaxing it with the learned potential PET-OMat"}, "values": {"electron_mass_mₑ": 0.34, "electron_masses_by_direction_mₑ": {"in the ab plane": 0.25, "along c": 1.1}, "electron_density_of_states_mass_mₑ": 0.39, "effective_density_of_conduction_states_at_300_K_per_cm3": 6.2e+18, "conduction_bottom_at": "zone-boundary point k = (0, 0, 1.5)", "distance_to_the_next_conduction_band_eV": 0.59, "hole_mass_mₑ": 0.77, "hole_masses_by_direction_mₑ": {"in the ab plane": 1.0, "along c": 0.5}, "hole_density_of_states_mass_mₑ": 2.8, "effective_density_of_valence_states_at_300_K_per_cm3": 1.2e+20, "valence_top_at": "zone-boundary point k = (0, 0.5, 1)", "distance_to_the_next_valence_band_eV": 0.15}, "ground_state": {"method": "r²SCAN+rVV10", "program": "dft", "energy_above_hull_meV_per_atom": 0, "magnetic_order": "none"}, "run_times": {"this_property": ["r²SCAN+rVV10 single point with band energies (8 atoms, 50 k-points, bands at 32 k-points): 16 s on 4 vCPUs (Intel Xeon).", "r²SCAN+rVV10 single point with band energies, 5 runs (8 atoms, 50 k-points): from 9 s (bands at 179 k-points) to 17 s (bands at 320 k-points) on 16 vCPUs, summing to 56 s.", "BoltzTraP2, band interpolation and Boltzmann transport (8 atoms, 3 bands, 676 irreducible k-points): 22 s on 4 vCPUs (AMD EPYC).", "Together these used 17 vCPU-minutes."]}}